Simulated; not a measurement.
{"formula": "Mg2GaPN4", "space_group": "Pmn2_1", "property": "point defect", "of": {"defect": "C on N's site", "site": ["N", "4b", 0.2226, 0.8126, 0.089]}, "method": {"name": "r²SCAN supercell at one k-point, searched from several starting structures in PBEsol, corrected for its size, and set against HSE06's band edges", "program": "VASP 6.6.1, with our DFT code for the band edges and the permittivity, our DFT code for the search for higher spins, and pydefect 0.10.1 for the correction", "known_error": "Twenty-four acceptors' levels were 0.26 eV from measured ones on average, and mostly too deep; formation energies were 0.5 eV off for Schottky and Frenkel pairs, nearly all in halides, and a like calculation of neutral oxygen vacancies was 0.8 eV off."}, "notes": ["N₂ is taken as no richer than at 1000 K and 1 bar, and all else is at 0 K.", "The remaining notes are on the crystal's structure and ground state.", "The gap in r²SCAN is typically 20 to 30% too narrow, by our tests."], "caution": "Some of these results are doubtful; see the notes after them.", "structure": {"cell": {"a": 6.144, "b": 5.633, "c": 5.075}, "sites": [["Mg", "4b", 0.2479, 0.171, 0], ["Ga", "2a", 0, 0.3542, 0.4933], ["P", "2a", 0, 0.6644, 0.9904], ["N", "2a", 0, 0.3924, 0.1112], ["N", "2a", 0, 0.6553, 0.667], ["N", "4b", 0.2226, 0.8126, 0.089]], "relaxed_in": "r²SCAN", "starting_structure": "a calculated one from the Alexandria database"}, "values": {"host_band_gap_eV": 4.05, "stable_charges": null, "transition_levels": [{"charges": "+1/0", "above_valence_band_eV": null, "below_conduction_band_eV": null}, {"charges": "0/-1", "above_valence_band_eV": 1.85, "below_conduction_band_eV": 2.2}], "formation_energy_with_fermi_level_at_valence_band_top_eV": {"+1": null, "0": 2.32, "-1": 4.17}, "formation_energy_with_fermi_level_in_mid_gap_eV": 2.14, "growth_for_these_energies": {"favours_the_defect": "most", "chemical_potentials_from_elements_at_0_K_eV": {"C": 0.0, "N": -1.31}, "in_equilibrium_with": ["the phases into which the crystal would decompose, in its place", "elemental C", "elemental Ga", "solid GaN from the Materials Project"]}, "unpaired_electrons": {"+1": null, "0": 1, "-1": 0}, "capture_of_a_carrier": {"charge_before": 0, "captures": "electron", "zero_phonon_line_eV": 2.2, "relaxation_energy_eV": 0.75, "mean_phonon_energy_meV": 78, "huang_rhys_factor": 9.7, "classical_barrier_to_nonradiative_capture_eV": 0.7, "emission_peak_if_radiative_eV": 1.45, "emission_width_at_300_K_eV": 0.6}}, "ground_state": {"method": "r²SCAN", "program": "our DFT code", "energy_above_hull_meV_per_atom": 34, "magnetic_order": "none"}, "notes_on_the_results": {"notes": ["Charges from +1 to −1 were calculated, in a supercell of 64 atoms whose images lie 9.8 Å apart. There, at one mean-value k-point, away from Γ, VASP relaxed ten defect structures with PBEsol, and then, with r²SCAN, the best at each charge that the defect held. A relaxation stops, often at its first step in the second functional, once it is predicted to gain under 4 meV more in the first or 8 meV in the second, and that gain is counted. One that runs out of steps may have up to 50 meV left. The size correction (after Kumagai and Oba) uses a static permittivity of 7.3 to 9.7 by axis. Of three sites it is on the one that is lowest at a charge of −1, by 0.35 and 0.61 eV in PBEsol. Its other charges were started only there, and on another site its levels may differ.", "Aligned by the mean electrostatic potential, HSE06's valence-band top lies 0.68 eV below r²SCAN's, and its conduction-band bottom 0.24 eV above r²SCAN's, whose gap is 3.13 eV with the supercell's settings. Unless it is said below, a deep level stays put while those edges move, so its depth changes by that edge's shift.", "At a charge of −1, it has 1 P at 1.70 Å, 1 Ga at 1.97 Å and 2 Mg at 2.08 to 2.12 Å, where N had 1 P at 1.68 Å, 1 Ga at 2.01 Å and 2 Mg at 2.08 Å. At a charge of 0, with one unpaired electron and 58% of the atoms' spin on one C, it has 1 P at 1.75 Å, 1 Ga at 2.01 Å and 2 Mg at 2.14 to 2.22 Å, where N had 1 P at 1.68 Å, 1 Ga at 2.01 Å and 2 Mg at 2.08 Å. At a charge of +1, with two unpaired electrons and 52% of the atoms' spin on one C, it has 1 P at 1.77 Å, 1 Ga at 2.08 Å and 2 Mg at 2.25 to 2.30 Å, where N had 1 P at 1.68 Å, 1 Ga at 2.01 Å and 2 Mg at 2.08 Å.", "These energies put the crystal 34 meV per atom above its competing phases of other formulas, so it is taken as level with them, which narrows the chemical potentials' range or fixes them.", "Where a closed shell's last filled and first empty orbitals lay close in energy and were at least partly localised, our DFT code relaxed it in r²SCAN both without spin and as a triplet. For the charge of +1, where they lay 0.18 eV apart, the triplet was then relaxed in VASP too, and there it lies 0.32 eV lower than the closed shell, and so takes its place. No state with opposed spins and no net moment was sought.", "At a charge of 0 the defect can capture an electron from the conduction-band bottom, which frees 2.20 eV. The atoms then move, by 1.3 amu^½ Å in mass-weighted distance, and give 0.75 eV to phonons, so the emission peaks at 1.45 eV. Of that relaxation, 0.26 eV is the correction for the cell's size, mostly for the ions' polarisation beyond it. The motion and its forces are only those within the cell. By the forces that set off that motion, the phonons' mean energy is 78 meV, and so the Huang–Rhys factor is 9.7. That makes the band 0.57 eV wide at half its height in the cold, and 0.60 eV at 300 K. The two states' parabolas cross 0.70 eV up, which is the classical barrier to capture without light. Any error in HSE06's gap passes into these energies. Stiff modes rule the phonons' mean energy, so the Huang–Rhys factor is a lower bound. In our tests in GaN, this method's emission peaks were 0.15 to 0.9 eV too low.", "This method gives each carrier all of its band edge's move from r²SCAN to HSE06, or none of it, though a carrier may really take a part. Carriers that several atoms near the defect share are given none, which may leave the calculated state too low at a charge of +1 and 0. So the energy at a charge of +1 turns on that, and isn't settled. That leaves the list of stable charges and the level (+1/0) unsettled.", "Each charge's spin was chosen at a k-point that splits degenerate levels, and in PBEsol unless another came close there or a triplet was run as above, so a higher one may be the true one. Only the nearest neighbours are listed, so longer bonds may be left out. HSE06 often makes so wide a gap too narrow, by a few tenths of an eV or, in the widest, by over 2 eV, so levels may lie further from one edge or both than is given, and one just inside the true gap may be missed. The edges' error also passes into the formation energies of charged states, and of those with a shallow or localised carrier.", "With two or more holes, this defect may have a lower structure than the search found, since the atoms around it can then bond or move in more ways than were tried. So the values that this is likeliest to change aren't given, and the others are for the structures that were found."]}, "run_times": {"this_property": ["Our DFT code, r²SCAN single point (16 atoms, 54 k-points): 19 s on 4 vCPUs (Intel Xeon Platinum 8375C).", "Our DFT code, HSE06 single point with band energies (16 atoms, 36 k-points, bands at 1 k-point): 40 s on 16 vCPUs (AMD EPYC).", "Our DFT code, r²SCAN single point with band energies (16 atoms, 108 k-points, bands at 4 k-points): 10 s on 4 vCPUs (Intel Xeon 6975P-C).", "Our DFT code, r²SCAN DFPT Γ-point phonons, permittivity and Born charges with their ground state (16 atoms, 54 k-points, further k-points of its own for the field's response): 47 s on 16 vCPUs (AMD EPYC).", "pydefect, finite-size charge corrections, 14 runs: 2 to 3 s each on 4 vCPUs (AMD EPYC), summing to 41 s.", "Our DFT code, r²SCAN relaxation of a supercell's atoms, to compare its spins, 2 runs (64 atoms, 1 k-point): 74 s (3 steps) and 3.8 min (spin-polarised, 4 steps) on 4 vCPUs (Intel Xeon).", "Its runs, timed or not, include those on the perfect crystal, and any on an element, but not those behind its hull of competing phases."]}}